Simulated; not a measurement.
{"material": "amorphous SiO₂/largely crystalline HfO₂ with an oxide layer of 75% Nb and 25% Ba", "family": "dipole layers between amorphous silica and largely crystalline hafnia", "design": {"dopant": "Nb", "codopant": "Ba", "share": 25}, "added_cations_1e14_per_cm2": {"Ba": 1.81, "Nb": 5.44}, "method": "Learned potentials made this structure. NEP89 quenched the two films, and PET-MAD relaxed them, and then, with every mass set to 25 u, melted the middle of the stack at 5000 K, held it at 3200 K for 4.5 ps, cooled it to 1400 K in 9 ps and then to 100 K, and relaxed it. r²SCAN at 500 eV (PAW, Γ point, dipole correction) then relaxed it for up to 12 steps, towards 0.12 eV/Å. Atoms tagged 0 stayed where the potentials put them, and those tagged 2 moved as one body. The undoped stacks' and crystalline oxides' values were calculated beforehand in the DFT code, with the same PAW files. A threshold shift is the vacuum step of a blank, which is the same stack with a layer of HfO₂, less this stack's.", "check_against_measurements": "This method missed its check: for six elements, differences between mean shifts were 0.32 V off, where 0.25 was allowed and predicting no change gives 0.44. That supports a large change's direction, and not its size. The other quantities are unchecked. No measured shift was compared for Ba. No measured shift was compared for Nb.", "limits": "There is no silicon channel, gate metal or fixed charge, and the layer was put at the interface by hand. The potentials have no explicit long-range electrostatics. PET-MAD's energies favour large dipoles more than r²SCAN's do, so it probably exaggerates differences between layers. The slab's free faces can set its gap. The melt's height is fixed by an assumed volume for each oxide, which the added thickness mostly repeats.", "note": "This is one small glass. Its step scatters from glass to glass by 0.6 to 1.2 V, depending on the layer, so only the mean of many is a prediction. A state's shares are as the DFT code divides it among the atoms, and another division would give other shares.", "zero_of_the_shifts": "The blank only adds HfO₂ to HfO₂, which should shift nothing, yet its vacuum step lies 0.26 ± 0.05 V from that of the stack with no layer, for an unknown cause. So the zero of these shifts is unsure by about that much, and those from the blank were mostly more negative than the measured ones.", "threshold_shift_of_all_cells_V": {"mean": -0.672, "standard_error": 0.066, "cells": 127, "mean_from_the_stack_with_no_layer": -0.406}, "r2SCAN": {"vacuum_step_hafnia_less_silica_eV": -1.024, "slab_gap_eV": 3.387, "highest_filled_state_shares": {"Si": 0.0, "O": 0.95, "Hf": 0.02, "Ba": 0.01, "Nb": 0.02}, "lowest_empty_state_shares": {"Si": 0.0, "O": 0.44, "Hf": 0.54, "Ba": 0.0, "Nb": 0.02}, "threshold_shift_V": -0.136, "largest_force_left_eV_per_angstrom": 0.068, "dopants": {"Ba": {"effective_coordination_number": 5.73, "oxygen_bond_angstrom": 2.733, "share_of_its_oxygens_on_Si": 0.25, "share_of_its_oxygens_on_Hf": 0.5}, "Nb": {"effective_coordination_number": 4.5, "oxygen_bond_angstrom": 1.903, "share_of_its_oxygens_on_Si": 0.12, "share_of_its_oxygens_on_Hf": 0.58}}, "Si_O_Si_bridges": 46, "oxygens_on_one_Si": 4, "O_O_bonds": 0}, "structure_from_the_learned_potentials": {"cell_angstrom": [10.5, 10.5, 30.0], "elements": "Si Si O O Si O Si O Si Si O O O O O O Si O O Si O O Si O O O O O Si O O O O Si O O Si Si O O Si O Si Si O O Si Si O O O O O O Si O O O O O O O Si O O Si O Si Si O O Si O O O O O O Hf O Hf O O O Hf O O O O O O O Hf O O Hf O O O Hf O Hf Hf Hf Hf O Hf O Hf Hf O Hf O O O O O Hf O O Hf Hf O O Hf Hf O O O O O O O O O Hf Hf O O O Hf O Hf Hf Ba Nb Nb O O Nb O Ba Nb O O O O Nb O O O O O O O O Nb O O", "tags": "0101000011100001110111100100111111100110000111000101011000111001111011102221111221112111112212221111212212212112212121122121211112111222112111121111111111111111111111111", "positions_angstrom": [[4.026, 0.804, 6.102], [8.173, 4.584, 10.996], [7.85, 9.579, 5.256], [6.047, 7.589, 9.708], [6.425, 9.243, 6.013], [7.815, 1.216, 8.47], [9.622, 6.257, 5.931], [5.628, 2.714, 8.749], [4.999, 7.904, 10.934], [2.775, 2.502, 10.681], [1.458, 5.512, 11.535], [0.784, 2.546, 5.411], [5.471, 4.987, 5.462], [0.204, 5.222, 5.23], [9.85, 6.064, 7.55], [4.693, 9.494, 11.133], [6.878, 2.036, 9.534], [1.805, 9.921, 9.485], [6.724, 6.075, 7.523], [6.662, 6.2, 9.126], [10.499, 4.276, 9.615], [3.555, 3.827, 10.176], [0.528, 4.246, 11.146], [9.876, 7.841, 5.584], [8.093, 5.905, 5.421], [8.796, 8.639, 15.938], [2.8, 4.302, 5.35], [1.184, 4.244, 7.424], [7.254, 6.852, 12.609], [6.24, 0.983, 10.554], [1.53, 6.332, 9.101], [2.2, 1.929, 9.294], [7.844, 1.118, 14.763], [4.687, 4.004, 9.036], [5.616, 5.119, 9.687], [3.598, 0.368, 7.635], [8.024, 10.09, 8.379], [2.065, 6.718, 10.604], [5.763, 7.431, 12.298], [4.524, 2.376, 5.946], [1.084, 0.961, 5.714], [5.212, 10.276, 5.629], [9.383, 9.387, 5.826], [8.614, 9.277, 11.349], [9.573, 4.323, 11.872], [3.824, 1.538, 11.42], [1.238, 4.073, 5.812], [2.177, 0.593, 8.424], [4.113, 4.438, 7.603], [7.934, 10.153, 12.514], [6.049, 7.687, 5.615], [3.653, 7.033, 10.652], [2.629, 0.649, 5.233], [8.02, 9.448, 9.85], [7.03, 0.112, 13.797], [6.734, 9.429, 7.616], [9.28, 9.691, 7.431], [1.032, 0.646, 7.302], [7.695, 3.156, 10.399], [1.459, 2.969, 11.553], [1.348, 8.02, 11.171], [10.432, 10.447, 5.132], [4.257, 4.004, 6.045], [9.52, 3.237, 15.616], [8.085, 5.713, 9.798], [1.172, 9.595, 10.951], [10.095, 9.837, 11.102], [0.467, 5.274, 8.444], [5.085, 0.522, 11.583], [8.387, 7.72, 11.811], [1.829, 0.001, 12.117], [6.55, 6.152, 5.928], [5.469, 9.823, 24.056], [7.934, 8.404, 22.713], [2.919, 9.946, 24.169], [3.478, 5.836, 13.624], [1.958, 2.793, 16.471], [0.18, 1.09, 22.173], [1.54, 3.04, 18.444], [10.442, 9.974, 24.212], [9.77, 1.4, 23.859], [2.494, 6.588, 20.532], [0.137, 8.246, 22.117], [8.391, 7.789, 18.715], [9.538, 4.737, 23.726], [8.118, 5.021, 19.141], [7.274, 3.004, 17.277], [7.305, 6.955, 20.796], [3.6, 3.063, 20.817], [0.221, 4.829, 22.13], [3.03, 6.604, 24.096], [7.959, 4.552, 22.542], [3.873, 1.204, 20.301], [0.534, 3.063, 24.005], [8.403, 6.429, 24.187], [6.69, 10.008, 22.486], [5.64, 4.647, 19.091], [0.506, 8.822, 13.915], [0.874, 3.025, 20.447], [9.564, 6.27, 17.874], [5.498, 1.347, 22.25], [3.606, 8.336, 20.204], [4.174, 8.286, 23.607], [1.864, 3.059, 22.48], [0.312, 8.01, 15.743], [2.686, 8.313, 22.193], [1.575, 10.009, 22.562], [2.078, 6.922, 15.689], [4.226, 1.1, 23.86], [9.169, 0.792, 19.583], [0.028, 4.469, 18.383], [9.596, 8.079, 23.764], [0.343, 6.489, 24.068], [7.872, 10.041, 20.652], [2.764, 4.851, 22.252], [6.514, 9.344, 14.666], [5.751, 1.79, 24.868], [3.844, 5.052, 20.199], [10.332, 9.659, 19.771], [8.621, 3.009, 24.568], [6.9, 6.378, 22.669], [9.81, 4.406, 20.281], [8.009, 0.919, 23.138], [10.046, 6.426, 20.158], [4.293, 4.987, 23.761], [6.663, 6.59, 18.854], [4.818, 6.894, 19.526], [0.354, 7.922, 17.81], [10.5, 1.259, 18.037], [3.45, 3.064, 23.93], [2.401, 10.137, 20.53], [5.28, 5.19, 22.007], [2.863, 4.427, 18.631], [5.522, 6.816, 24.043], [2.704, 1.195, 22.338], [1.657, 6.513, 22.498], [9.548, 1.42, 15.892], [5.191, 8.546, 21.883], [5.982, 4.342, 24.547], [0.363, 1.078, 14.46], [1.32, 9.698, 18.263], [10.061, 6.142, 15.964], [9.032, 8.181, 20.508], [6.811, 2.857, 23.628], [1.188, 4.504, 14.712], [7.095, 7.886, 15.78], [3.636, 1.844, 16.273], [2.955, 8.717, 18.399], [3.132, 1.002, 14.725], [1.698, 10.263, 14.021], [8.515, 2.676, 20.128], [7.085, 4.159, 15.018], [6.927, 3.268, 18.962], [1.264, 9.841, 16.253], [5.737, 1.8, 19.347], [3.213, 8.936, 14.01], [5.685, 0.728, 13.074], [3.631, 7.227, 14.706], [7.262, 5.251, 12.181], [7.917, 0.493, 18.066], [7.546, 6.788, 14.182], [4.689, 3.146, 15.748], [5.263, 7.048, 15.649], [7.519, 6.254, 16.943], [6.285, 8.572, 17.627], [5.01, 9.962, 19.736], [6.103, 10.352, 18.226], [2.921, 1.395, 18.481], [5.078, 0.555, 16.912]]}, "structure_after_r2SCAN": {"cell_angstrom": [10.5, 10.5, 30.0], "elements": "Si Si O O Si O Si O Si Si O O O O O O Si O O Si O O Si O O O O O Si O O O O Si O O Si Si O O Si O Si Si O O Si Si O O O O O O Si O O O O O O O Si O O Si O Si Si O O Si O O O O O O Hf O Hf O O O Hf O O O O O O O Hf O O Hf O O O Hf O Hf Hf Hf Hf O Hf O Hf Hf O Hf O O O O O Hf O O Hf Hf O O Hf Hf O O O O O O O O O Hf Hf O O O Hf O Hf Hf Ba Nb Nb O O Nb O Ba Nb O O O O Nb O O O O O O O O Nb O O", "tags": "0101000011100001110111100100111111100110000111000101011000111001111011102221111221112111112212221111212212212112212121122121211112111222112111121111111111111111111111111", "positions_angstrom": [[4.026, 0.804, 6.102], [8.164, 4.554, 10.98], [7.85, 9.579, 5.256], [6.051, 7.576, 9.688], [6.425, 9.243, 6.013], [7.815, 1.216, 8.47], [9.622, 6.257, 5.931], [5.628, 2.714, 8.749], [4.992, 7.873, 10.904], [2.768, 2.494, 10.664], [1.436, 5.502, 11.505], [0.784, 2.546, 5.411], [5.471, 4.987, 5.462], [0.204, 5.222, 5.23], [9.85, 6.064, 7.55], [4.67, 9.457, 11.092], [6.865, 2.017, 9.535], [1.795, 9.94, 9.5], [6.724, 6.075, 7.523], [6.668, 6.185, 9.123], [10.491, 4.267, 9.6], [3.563, 3.817, 10.182], [0.516, 4.232, 11.127], [9.876, 7.841, 5.584], [8.093, 5.905, 5.421], [8.722, 8.469, 15.913], [2.8, 4.302, 5.35], [1.184, 4.244, 7.424], [7.231, 6.802, 12.586], [6.215, 0.966, 10.548], [1.53, 6.33, 9.085], [2.2, 1.949, 9.262], [7.743, 1.032, 14.748], [4.689, 4.001, 9.037], [5.619, 5.112, 9.689], [3.598, 0.368, 7.635], [8.024, 10.09, 8.379], [2.062, 6.706, 10.59], [5.745, 7.392, 12.27], [4.524, 2.376, 5.946], [1.084, 0.961, 5.714], [5.212, 10.276, 5.629], [9.383, 9.387, 5.826], [8.59, 9.223, 11.342], [9.564, 4.306, 11.854], [3.789, 1.497, 11.393], [1.238, 4.073, 5.812], [2.177, 0.593, 8.424], [4.113, 4.438, 7.603], [7.879, 10.06, 12.518], [6.049, 7.687, 5.615], [3.651, 7.004, 10.613], [2.629, 0.649, 5.233], [8.005, 9.434, 9.842], [6.951, 0.012, 13.786], [6.734, 9.429, 7.616], [9.28, 9.691, 7.431], [1.032, 0.646, 7.302], [7.701, 3.118, 10.4], [1.448, 2.956, 11.53], [1.361, 8.01, 11.16], [10.432, 10.447, 5.132], [4.257, 4.004, 6.045], [9.396, 3.187, 15.492], [8.091, 5.679, 9.781], [1.152, 9.581, 10.957], [10.068, 9.791, 11.098], [0.467, 5.274, 8.444], [5.048, 0.48, 11.552], [8.366, 7.656, 11.777], [1.779, -0.031, 12.145], [6.55, 6.152, 5.928], [5.292, 9.696, 24.0], [7.758, 8.276, 22.657], [2.742, 9.819, 24.113], [3.414, 5.748, 13.499], [1.772, 2.657, 16.447], [-0.0, 0.966, 22.12], [1.38, 2.931, 18.416], [10.265, 9.847, 24.156], [9.594, 1.273, 23.803], [2.336, 6.458, 20.48], [-0.042, 8.111, 22.065], [8.247, 7.641, 18.657], [9.36, 4.61, 23.67], [7.948, 4.872, 19.105], [7.216, 2.865, 17.222], [7.134, 6.819, 20.737], [3.428, 2.94, 20.752], [0.046, 4.696, 22.084], [2.853, 6.477, 24.041], [7.782, 4.425, 22.486], [3.717, 1.08, 20.261], [0.357, 2.936, 23.95], [8.226, 6.302, 24.131], [6.513, 9.881, 22.43], [5.477, 4.504, 19.003], [0.412, 8.698, 13.882], [0.699, 2.891, 20.408], [9.423, 6.118, 17.809], [5.321, 1.22, 22.194], [3.452, 8.196, 20.155], [3.997, 8.159, 23.551], [1.686, 2.932, 22.424], [0.242, 7.852, 15.702], [2.509, 8.186, 22.137], [1.398, 9.882, 22.507], [2.007, 6.765, 15.619], [4.048, 0.973, 23.804], [8.997, 0.652, 19.522], [-0.153, 4.311, 18.346], [9.419, 7.952, 23.708], [0.166, 6.362, 24.012], [7.671, 9.908, 20.575], [2.587, 4.724, 22.196], [6.436, 9.252, 14.67], [5.574, 1.663, 24.812], [3.684, 4.93, 20.132], [10.147, 9.522, 19.716], [8.444, 2.882, 24.512], [6.723, 6.251, 22.614], [9.626, 4.267, 20.242], [7.832, 0.792, 23.082], [9.872, 6.283, 20.124], [4.116, 4.86, 23.705], [6.511, 6.434, 18.805], [4.668, 6.759, 19.485], [0.228, 7.765, 17.776], [10.315, 1.14, 17.971], [3.273, 2.937, 23.874], [2.22, 10.008, 20.468], [5.114, 5.041, 21.955], [2.688, 4.333, 18.57], [5.345, 6.689, 23.988], [2.527, 1.068, 22.282], [1.48, 6.386, 22.443], [9.428, 1.389, 15.863], [5.03, 8.391, 21.847], [5.805, 4.215, 24.492], [0.254, 0.953, 14.472], [1.166, 9.534, 18.224], [9.988, 5.994, 15.922], [8.865, 8.039, 20.446], [6.634, 2.73, 23.572], [1.115, 4.37, 14.642], [7.005, 7.776, 15.762], [3.473, 1.716, 16.307], [2.814, 8.576, 18.354], [3.021, 0.892, 14.737], [1.597, 10.146, 14.037], [8.332, 2.531, 20.08], [6.909, 4.082, 14.978], [6.775, 3.124, 18.887], [1.193, 9.683, 16.227], [5.578, 1.666, 19.288], [3.126, 8.825, 13.986], [5.624, 0.647, 13.056], [3.552, 7.1, 14.63], [7.231, 5.204, 12.148], [7.743, 0.348, 18.012], [7.511, 6.713, 14.155], [4.534, 3.034, 15.842], [5.201, 6.879, 15.527], [7.401, 6.1, 16.89], [6.134, 8.414, 17.579], [4.85, 9.831, 19.727], [5.946, 10.195, 18.205], [2.78, 1.296, 18.438], [4.91, 0.384, 16.905]]}, "run_times": ["melt and quench of 2 cells with the learned potential PET-MAD, 64 runs (169 atoms): 2,236 to 5,344 s each on 4 vCPUs (AMD EPYC, Intel Xeon).", "r²SCAN relaxation, 127 runs (169 atoms): 127 to 1,087 s each on 16 vCPUs (AMD EPYC, Intel Xeon).", "HSE06 single point, 4 runs (169 atoms): 777 to 958 s each on 16 vCPUs (Intel Xeon)."]}